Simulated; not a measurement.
{"formula": "InAl4Sb5", "space_group": "Imm2", "property": "surface energy and band edges", "of": {"face": "(0 1 0)", "terminations": ["AlSb, with AlSb at 2.14 Å, AlSb at 4.30 Å and AlSb at 6.44 Å beneath it as cut", "InSb, with AlSb at 2.29 Å beneath it as cut"]}, "method": {"name": "r²SCAN+rVV10 on a slab, with HSE06 for the band edges that are marked so", "program": "dft", "known_error": "In our tests on ten faces, ionisation energies were on average 0.4 eV off in HSE06 and 0.8 in r²SCAN, and up to 1.1 and 1.7 too low (MgO), and seven faces' affinities 0.3 and 0.4 eV off on average, and up to 0.9 and 1.2; the surface energy is untested."}, "notes": ["The band edges are the crystal's own, and leave out the face's states in the gap, which either side may hold.", "The cut breaks 3.6 Al–Sb (2.66 Å) and 3.6 In–Sb (2.82 Å) bonds per nm², for the two new faces together.", "The slab's two sides differ, so its energy and stress are their means, and any pair of numbers is in the order of the terminations.", "The slab is bare and stoichiometric. A learned potential (PET-OMat) chose its cut and starting positions, from which r²SCAN+rVV10 relaxed it, with its middle held. A reconstruction may have been missed.", "The remaining notes are on the crystal's structure and ground state.", "The gap in r²SCAN+rVV10 is typically 20 to 30% too narrow, by our tests.", "With spin–orbit coupling a gap in r²SCAN+rVV10 is usually too narrow, so it needn't be nearer the real one than the gap without."], "structure": {"cell": {"a": 4.401, "b": 22.021, "c": 6.23}, "sites": [["In", "2a", 0, 0, 0], ["Al", "4d", 0, 0.2021, 0.0005], ["Al", "4d", 0, 0.3975, 0.9989], ["Sb", "2b", 0, 0.5, 0.2244], ["Sb", "4d", 0, 0.1053, 0.2564], ["Sb", "4d", 0, 0.3, 0.2548]], "relaxed_in": "r²SCAN+rVV10", "starting_structure": "a calculated one, made by putting other elements into a structure from the Materials Project or the Crystallography Open Database and relaxing it with the learned potential PET-OMat", "slab": {"atoms": 20, "thickness_A": 22.0, "surface_cell": {"a": 4.4, "b": 6.23, "gamma": 90.0}}}, "values": {"mean_surface_energy_J_per_m2": 0.68, "ionisation_energy_eV": [4.93, 4.82], "electron_affinity_eV": [3.64, 3.54], "ionisation_energy_hse06_eV": [5.06, 4.94], "electron_affinity_hse06_eV": [3.46, 3.34], "empty_surface_states_below_conduction_bottom_eV": 0.51, "mean_tensile_surface_stress_averaged_over_directions_N_per_m": 0.5, "outer_atoms_move_out_from_slab_middle_A": [{"Al": -0.55, "Sb": 0.27}, {"Sb": 0.28, "In": -0.54}]}, "ground_state": {"method": "r²SCAN+rVV10", "program": "dft", "energy_above_hull_meV_per_atom": 3, "magnetic_order": "none"}, "notes_on_the_results": {"notes": ["The values leave out spin–orbit coupling, which takes the crystal's gap from 1.28 to 1.10 eV, and can move both band edges.", "Another cut of this face gives 0.75 J/m², as the mean of its two sides.", "Another cut of this face gives 0.75 J/m²."]}, "run_times": {"this_property": ["The learned potential PET-OMat, first guess at the structure, which DFT may not use (10 atoms): 9 s on 4 vCPUs (AMD EPYC).", "The learned potential PET-OMat, screening and relaxations of candidate slabs, 4 runs (at most 128 atoms): from 78 s (1 face) to 4.2 min (14 faces) on 16 vCPUs, summing to 9.2 min.", "r²SCAN+rVV10 single point, 29 runs: from 9 s (20 atoms, 36 k-points) to 7.1 min (100 atoms, 28 k-points, cell with vacuum) on 16 vCPUs (AMD EPYC), summing to 50 min.", "r²SCAN+rVV10 single point, 9 runs (10 atoms): from 12 s (48 k-points) to 32 s (140 k-points) on 4 vCPUs (AMD EPYC), summing to 2.7 min.", "r²SCAN+rVV10 relaxation in a fixed cell, 3 runs (10 atoms, 12 k-points, cell with vacuum, 4 steps): 18 to 20 s each on 4 vCPUs (AMD EPYC), summing to 57 s.", "r²SCAN+rVV10 relaxation in a fixed cell, 11 runs (cell with vacuum): from 18 s (20 atoms, 20 k-points, 4 steps) to 10 min (80 atoms, 20 k-points, 7 steps) on 16 vCPUs (AMD EPYC), summing to 23 min.", "r²SCAN+rVV10 single point with band energies, 5 runs (cell with vacuum): from 29 s (20 atoms, 35 k-points, bands at 26 k-points) to 7.0 min (80 atoms, 35 k-points, bands at 17 k-points) on 16 vCPUs (AMD EPYC), summing to 14 min.", "r²SCAN+rVV10 single point with band energies, 2 runs (10 atoms, bands at 1 k-point): 9 s (25 k-points) and 13 s (64 k-points) on 4 vCPUs (AMD EPYC).", "HSE06 single point with band energies (10 atoms, 64 k-points, bands at 3 k-points): 66 s on 16 vCPUs (AMD EPYC).", "HSE06 single point, 4 runs (cell with vacuum): from 77 s (10 atoms, 12 k-points) to 19 min (30 atoms, 8 k-points) on 16 vCPUs (AMD EPYC), summing to 24 min.", "HSE06 single point, 2 runs (60 atoms, cell with vacuum): 42 min (3 k-points) and 52 min (6 k-points) on 32 vCPUs (AMD EPYC).", "Together these used 83 vCPU-hours.", "These runs were for 8 cuts of its faces together."]}}